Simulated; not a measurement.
{"formula": "InBi", "space_group": "P4/nmm", "property": "phonon-limited electrical resistivity", "method": {"name": "Harmonic phonons and their coupling to the electrons by linear response in PBEsol, with spin–orbit coupling, and then the Boltzmann equation, whose result our own script scales to the converged plasma energy", "program": "dft", "known_error": "In our tests on 16 heavy metals it gave 0.6 to 1.3 times the measured resistivities, and typically 0.85 times."}, "notes": ["The mesh of phonons stands for a supercell 17 Å wide. The electrons' smearing of 0.4 eV, with which the phonons were calculated, can hide a weak charge-density wave. For the sums over the Fermi surface, the phonons and their coupling were interpolated onto a much denser mesh.", "The resistivity that is given without an axis is the inverse of the conductivity's mean over directions, the mean free path is a mean too, and the plasma energy a root mean square.", "In our tests on 19 superconductors, which were without spin–orbit coupling, λ in PBEsol missed the value inferred from experiment by a factor of 1.4 on average.", "It's in PBEsol since the DFT code's linear response in r²SCAN doesn't take spin–orbit coupling.", "The remaining notes are on the crystal's structure and ground state.", "A real form can lie above another if it is made at high pressure or temperature. DFT can also misrank two forms, as r²SCAN puts rutile above anatase, and hcp Co above bcc."], "caution": "Some of these results are doubtful; see the notes after them.", "structure": {"origin_choice": 2, "cell": {"a": 4.863, "c": 5.157}, "sites": [["In", "2a", 0.75, 0.25, 0], ["Bi", "2c", 0.25, 0.25, 0.3667]], "relaxed_in": "r²SCAN+rVV10", "starting_structure": "a measured one from the Crystallography Open Database"}, "values": {"resistivity_300K_microohm_cm": 78, "resistivity_by_axis_300K_microohm_cm": {"a": 65, "c": 130}, "resistivity_rise_300K_percent_per_K": 0.34, "resistivity_77K_microohm_cm": 18, "resistivity_of_8nm_wire_along_best_of_three_axes_300K_microohm_cm": 120, "current_weighted_mean_free_path_300K_nm": 13, "drude_lifetime_300K_fs": 19, "electronic_thermal_conductivity_by_wiedemann_franz_300K_W_per_m_K": 9.4, "plasma_energy_eV": 1.8, "plasma_energy_by_axis_eV": {"a": 2.0, "c": 1.5}, "root_mean_square_fermi_speed_1e6_m_per_s": 0.5, "states_of_both_spins_at_fermi_level_per_eV_per_atom": 0.15, "electron_phonon_coupling_lambda": 0.24, "transport_electron_phonon_coupling": 0.24, "phonon_energy_below_which_half_of_the_transport_coupling_lies_meV": 5.3, "phonon_energy_below_which_half_of_the_resistivity_at_77K_lies_meV": 5.1}, "measured": ["Measured: resistivity 100 μΩ cm."], "ground_state": {"method": "r²SCAN+rVV10", "program": "dft", "energy_above_hull_meV_per_atom": 12, "magnetic_order": "none"}, "notes_on_the_results": {"notes": ["A separate calculation in r²SCAN, without spin–orbit coupling, gave 48 μΩ cm at 300 K, so either value may be well off.", "The values aren't for the structure given, but for the one to which it relaxes again in PBEsol without dispersion forces or spin–orbit coupling, where its volume is 4.1% smaller, its cell's proportions change by 5% and its atoms move by up to 0.15 Å.", "The density of states is averaged over much less than 0.1 eV, and a mean over that range differs from it.", "In μΩ cm, the resistivity is 1207 times the transport coupling, λ_tr, over the square of the plasma energy in eV, times 0.99 for how fully 300 K excites the phonons, and times 0.92 for the rest: the current favours the states that scatter least, and the bands change within kT of the Fermi level. The rise with temperature and the value at 77 K are by Ziman's formula, which at 77 K lay 10 to 80% above the full Boltzmann equation in our tests.", "The wire is a square one along a, the best of three directions at right angles, whose walls scatter every electron diffusely. Wires in other directions may differ: in our two tests on cubic metals, they gave up to 7% more in NiAl, and about twice as much in ReO₃.", "The mean free path isn't scaled to the converged plasma energy, and its convergence with the mesh for the Fermi surface wasn't checked. With an eighth of the points on the mesh for the Fermi surface, the resistivity comes out 13% higher, and changes by up to 15% along single directions, and the wire's differs by 4%. The density of states on the mesh for the Fermi surface is 10% below the converged one, so λ is probably about as much too low. The figure that is given for the states at the Fermi level is the converged one, and not the mesh's. There were 3 runs, in which the phonons' mesh, the k-points and the Fermi surface's mesh stood for supercells of the following widths. At 15, 29 and 88 Å, the Fermi surface wasn't well resolved, and λ was 0.24. At 15, 29 and 117 Å, the softest phonons depended much on their interpolation, and λ was 0.24. The run at 17, 34 and 119 Å gave this result.", "The remaining notes are on the crystal's structure and ground state.", "Its cell's c ends 8% longer than in the measured structure from which it began, which is beyond the usual error.", "The crystal lies 12 meV per atom above another structure of this formula, one from the Materials Project in space group F-43m.", "Spin–orbit coupling takes the ground state's density of states at the Fermi level from 0.23 to 0.16 per eV per atom."]}, "run_times": {"this_property": ["PBEsol single point (4 atoms, 5×5×5 k-mesh): 5 s on 4 vCPUs (AMD EPYC).", "PBEsol relaxation, 2 runs (4 atoms): 11 s (320 k-points, 8 steps) and 25 s (1,764 k-points, 6 steps) on 4 vCPUs (AMD EPYC).", "PBEsol+SOC DFPT electron–phonon coupling with its ground state, Boltzmann resistivity and Eliashberg equations, 3 runs (4 atoms): from 25 min (6×6×6 k-mesh, 3×3×3 q-mesh, 18×18×18 fine k- and q-mesh) to 29 min (256 k-points, 32-point q-mesh, 10,976-point fine k- and q-mesh) on 60 vCPUs (Intel Xeon), summing to 80 min.", "Together these used 80 vCPU-hours."]}}